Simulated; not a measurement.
{"formula": "LiCoP2O7", "space_group": "P1", "property": "refractive index and optical absorption", "method": {"name": "r²SCAN+U by independent particles, moved to HSE06's gap, without excitons, local fields, phonons or spin–orbit coupling", "program": "dft", "known_error": "We have no test on magnets, and in our tests on 54 other crystals with direct gaps over 1.2 eV, it missed the refractive index measured below the gap by 3% on average."}, "notes": ["In a magnet one shift for all transitions is crude, and those within an ion's own shell, which colour many such crystals, are missing.", "The onsets share the error of HSE06's gap. In our tests on 44 magnetic insulators of 3d metals, HSE06 missed the measured gap, mostly an edge of absorption, by 0.7 eV on average, and was usually too wide.", "The remaining notes are on the crystal's structure and ground state.", "In our tests on oxides, the gap in r²SCAN with a U missed measured ones by 0.5 eV on average, and was about as often too wide as too narrow.", "r²SCAN+U can choose the wrong magnetic order, or give one to a crystal that really has none."], "caution": "The crystal's structure or ground state is in some doubt; see the notes after the results.", "structure": {"cell": {"a": 4.475, "b": 5.165, "c": 5.19, "alpha": 103.18, "beta": 97.68, "gamma": 97.67}, "sites": [["Li", "1a", 0, 0, 0], ["Co", "1a", 0.973, 0.6567, 0.3956], ["P", "1a", 0.382, 0.5336, 0.9466], ["P", "1a", 0.5581, 0.1122, 0.5219], ["O", "1a", 0.1749, 0.4396, 0.1339], ["O", "1a", 0.2178, 0.6651, 0.7517], ["O", "1a", 0.2598, 0.9646, 0.3396], ["O", "1a", 0.458, 0.2491, 0.7993], ["O", "1a", 0.6876, 0.7087, 0.0853], ["O", "1a", 0.7154, 0.3224, 0.4058], ["O", "1a", 0.7705, 0.9276, 0.6128]], "relaxed_in": "r²SCAN+U (U = 2.3 eV on Co)", "starting_structure": "a calculated one from the Materials Project"}, "values": {"refractive_index_at_long_wavelengths": 1.85, "electronic_permittivity": 3.41, "refractive_index_at_589_nm": 1.94, "refractive_index_at_589_nm_by_polarisation": {"at 49° from a": 1.88, "at 31° from b": 1.92, "at 43° from a": 2.01}, "birefringence_at_long_wavelengths": 0.085, "birefringence_at_589_nm": 0.124, "abbe_number": 9.1, "onset_of_direct_absorption_at_1_per_μm_eV": 3.01, "onset_above_band_gap_eV": 0.02, "onset_of_direct_absorption_at_10_per_μm_eV": 3.11, "direct_absorption_at_589_nm_per_μm": 0, "efficiency_of_an_ideal_solar_cell_0.5_μm_thick_by_direct_absorption_percent": 4.5}, "ground_state": {"method": "r²SCAN+U", "program": "dft", "energy_above_hull_meV_per_atom": 15, "magnetic_order": "antiferromagnetic", "kind_of_order_is_decided_in_this_method": false}, "notes_on_the_results": {"notes": ["Every transition is moved up by 1.32 eV, which makes the least direct gap 2.99 eV, as in HSE06. That is also its band gap.", "The transition across r²SCAN+U's least direct gap is weak: its Kane energy 2|p|²/m is 0.06 eV, as a mean over polarisations. No transition at that point up to 3.0 eV higher has a mean Kane energy of 1 eV.", "Some polarisation reaches 1 per μm at 2.99 eV, and at 3.08 eV all of them do, a spread of 0.09 eV. The first polarisation lies at 21° from b and the last at 30° from a, 84° apart.", "Up to 10 eV, the mean ε₂, smoothed by 0.1 eV, has 5 peaks, of which the lowest in energy and the most prominent are 2.3 at 3.3 eV, 2.6 at 4.3 eV, 1.3 at 5.5 eV and 0.75 at 7.0 eV.", "Sunlight (AM1.5G) offers 1.9 mA/cm² above the band gap of 2.99 eV, of which a film 500 nm thick on a mirror, with no reflection at its front, absorbs 1.8. With only the radiative loss of a perfect absorber with that gap, a film's efficiency would be 4.5%.", "The remaining notes are on the crystal's structure and ground state.", "The crystal's relaxation began in space group C2 with 11 atoms in the primitive cell, and didn't keep that symmetry.", "Another structure of this formula, one from the Materials Project in space group P2_1, lies 9 meV per atom below the crystal."]}, "run_times": {"this_property": ["HSE06 single point with band energies (22 atoms, 40 k-points, bands at 4 k-points, spin-polarised): 2.9 min on 16 vCPUs (Intel Xeon).", "r²SCAN+U single point with independent-particle optics (22 atoms, 168 k-points, 137 bands, k·p interpolation between the k-points, spin-polarised): 3.0 min on 16 vCPUs (Intel Xeon).", "r²SCAN+U single point with independent-particle optics (22 atoms, 168 k-points, 1 k-point for the optics, 40 empty bands, spin-polarised): 1.8 min on 16 vCPUs (Intel Xeon).", "Together these used 2.1 vCPU-hours."]}}